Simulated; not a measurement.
{"material": "amorphous Ti₆₂Hf₃₀Ta₈ oxide", "family": "optical oxide films and glasses", "design": {"base": "Ti", "second": "Hf", "second_percent": 30, "third": "Ta", "third_percent": 8, "fourth": null, "fourth_percent": 0}, "nominal_atomic_percent": {"Hf": 9.87, "O": 67.11, "Ta": 2.63, "Ti": 20.39}, "method": "One cell of this glass, which learned potentials quenched from the melt and DFT then relaxed. One cell's values scatter about the glass's. Springs kept the hot anions from pairing. So fast a quench leaves more disorder than a real glass has, and the composition may really crystallise or unmix. VASP then calculated the cells in r²SCAN+rVV10 at one k-point, without spin. A cell counts as relaxed if no force is over 0.15 eV/Å. A learned potential proposes how the ions follow a strain or a field, and directions in which it slides are pinned. That can leave one cell's modulus a fifth too high. The moduli are Voigt's averages, an upper bound. Neighbours are counted within 1.32 times the cation's usual distance to its three nearest anions, and their means are over the cations. The mean bond length averages each kind of bond's median. The formation energy is from the elements' crystals and molecules, whose runs had their own cutoff and k-meshes, with no correction. The electrons' responses are plain r²SCAN's. The spectrum is of independent electrons on a finer mesh, with the empty bands raised by HSE06's shift. Tauc's line is fitted where α is 30,000 to 200,000 per cm, and no gap is given where it ends well below the cells' lowest transitions. The index is at 633 nm, from ε∞ in a finite field, with that spectrum's dispersion.", "check_against_measurements": {"summary": "Against measurements on dense films and bulk glasses of oxides and oxynitrides, this method's mean error, and its root-mean-square error in a change, were: density 1% low and 5% (45 cases); Young's modulus 18% low and 21% (29 cases); index 1% high and 3% (34 cases); dielectric constant κ 3% low and 37% (76 cases); Tauc gap 13% low and 23% (31 cases, and 1 with no value). Over amorphous materials of all sorts, they were 1% high and 2% for 50 bond lengths, and 1% high and 13% for 53 coordination numbers. No formation energy or thermal conductivity was compared.", "properties": {"density": {"bar": "met", "least_change_taken_as_resolved": "12%"}, "Young's modulus": {"bar": "missed, with an error in a change of 21% (23% among films), against a bar of 11% and 64% for predicting no change", "least_change_taken_as_resolved": "26%"}, "refractive index": {"bar": "missed, with an error in a change of 4.1% among films, against a bar of 3.5% and 19% for predicting no change", "least_change_taken_as_resolved": "7%"}, "dielectric constant κ": {"bar": "missed, with an error in a change of 37% (45% among films), against a bar of 15% and 90% for predicting no change", "least_change_taken_as_resolved": "57%"}, "Tauc gap": {"bar": "missed, with an error in a change of 23%, against a bar of 9% and 39% for predicting no change", "least_change_taken_as_resolved": "26%"}, "mean bond length": {"bar": "missed, with an error in a change of 2.7% among films, against a bar of 2% and 22% for predicting no change", "least_change_taken_as_resolved": "4%"}, "mean coordination number": {"bar": "missed, with an error in a change of 13% (15% among films), against a bar of 10% and 69% for predicting no change", "least_change_taken_as_resolved": "17%"}}}, "atoms_in_the_cell": {"Hf": 10, "O": 65, "Ta": 2, "Ti": 20}, "density_g_per_cm3": 6.031, "youngs_modulus_gpa": 119.35, "mean_coordination": 5.875, "mean_bond_length_angstrom": 1.999, "formation_energy_ev_per_atom": -3.397, "static_dielectric_constant": 23.076, "refractive_index": 2.28, "tauc_gap_ev": 4.124, "bulk_modulus_gpa": 122.24, "shear_modulus_gpa": 44.624, "electronic_dielectric_constant": 4.938, "hse06_gap_between_levels_at_gamma_ev": 4.036, "failures": [], "structure_from_the_learned_potential": {"cubic_cell_side_angstrom": 10.461, "positions_angstrom": {"Hf": [[2.129, 7.56, 0.891], [5.157, 2.131, 4.262], [4.156, 4.815, 1.882], [5.351, 9.583, 6.119], [8.033, 7.633, 6.828], [7.705, 1.49, 6.722], [4.687, 4.515, 7.212], [5.093, 7.115, 9.297], [6.493, 9.954, 9.016], [0.967, 4.364, 2.521]], "O": [[8.333, 1.414, 1.012], [2.449, 6.058, 2.347], [5.118, 3.892, 3.279], [4.851, 3.514, 0.36], [1.167, 6.468, 7.808], [0.115, 4.576, 0.578], [2.087, 8.721, 7.477], [7.027, 7.134, 2.668], [1.883, 0.591, 3.232], [1.685, 3.574, 9.029], [4.336, 2.897, 5.932], [2.727, 4.9, 6.453], [7.902, 5.527, 7.031], [4.925, 6.494, 0.848], [7.806, 5.343, 4.178], [6.498, 3.125, 7.415], [6.388, 0.827, 5.312], [9.66, 8.517, 7.444], [10.451, 3.911, 6.872], [1.505, 8.276, 2.996], [5.528, 5.39, 5.695], [2.24, 1.042, 8.302], [9.494, 1.088, 3.98], [5.193, 8.659, 7.932], [8.256, 3.029, 5.387], [9.704, 1.293, 7.129], [5.84, 1.027, 10.428], [5.805, 8.693, 0.094], [4.193, 2.897, 8.516], [5.824, 5.135, 8.91], [10.109, 6.243, 2.712], [8.318, 9.603, 9.869], [10.371, 2.635, 2.152], [4.686, 6.58, 3.336], [7.947, 6.123, 0.505], [9.958, 9.937, 1.654], [3.898, 0.47, 5.396], [7.174, 7.324, 8.667], [7.748, 3.653, 9.949], [10.317, 4.114, 4.31], [4.982, 0.545, 7.714], [9.933, 8.977, 4.413], [9.551, 5.448, 8.912], [6.66, 9.662, 2.31], [1.968, 9.642, 0.93], [4.698, 1.105, 2.547], [7.018, 2.086, 3.188], [1.776, 2.203, 6.263], [7.339, 9.761, 7.077], [3.274, 8.397, 9.815], [3.181, 1.066, 0.273], [7.415, 1.35, 8.707], [9.543, 6.624, 5.553], [8.364, 3.985, 2.086], [1.752, 6.757, 4.988], [3.96, 6.433, 7.772], [10.173, 1.959, 9.756], [2.34, 3.803, 3.885], [2.547, 3.598, 1.304], [6.616, 7.932, 5.362], [0.533, 7.313, 10.206], [3.951, 8.83, 2.443], [0.599, 9.884, 9.398], [2.598, 5.839, 10.218], [3.819, 8.135, 5.4]], "Ta": [[0.961, 5.299, 9.392], [6.591, 0.906, 1.722]], "Ti": [[3.583, 1.475, 6.93], [3.098, 0.131, 2.067], [2.635, 7.093, 6.723], [8.332, 5.81, 2.258], [5.646, 8.016, 1.815], [0.565, 8.211, 8.438], [1.569, 3.863, 5.521], [8.877, 2.73, 3.594], [9.011, 4.755, 5.845], [0.136, 7.34, 4.183], [0.136, 10.272, 3.274], [6.237, 2.794, 9.219], [2.453, 10.105, 9.586], [7.795, 5.535, 9.26], [3.226, 2.847, 10.181], [9.343, 3.071, 0.557], [6.26, 6.324, 4.421], [0.565, 2.214, 7.789], [9.567, 0.162, 0.002], [3.104, 7.532, 3.794]]}}, "structure_relaxed_by_dft": {"cubic_cell_side_angstrom": 10.449, "positions_angstrom": {"Hf": [[2.145, 7.545, 0.9], [5.147, 2.137, 4.256], [4.164, 4.814, 1.86], [5.349, 9.557, 6.101], [8.034, 7.642, 6.807], [7.705, 1.485, 6.703], [4.679, 4.505, 7.209], [5.066, 7.105, 9.272], [6.498, 9.911, 8.989], [0.974, 4.345, 2.52]], "O": [[8.317, 1.428, 0.999], [2.45, 6.025, 2.348], [5.114, 3.892, 3.271], [4.852, 3.508, 0.362], [1.163, 6.459, 7.795], [0.127, 4.56, 0.578], [2.068, 8.706, 7.428], [7.019, 7.13, 2.669], [1.853, 0.601, 3.237], [1.7, 3.571, 9.024], [4.335, 2.885, 5.933], [2.729, 4.898, 6.42], [7.904, 5.528, 7.038], [4.917, 6.495, 0.838], [7.806, 5.325, 4.155], [6.492, 3.113, 7.405], [6.376, 0.829, 5.306], [9.654, 8.526, 7.444], [10.438, 3.907, 6.89], [1.521, 8.241, 2.983], [5.549, 5.353, 5.696], [2.244, 1.04, 8.319], [9.432, 1.122, 4.011], [5.178, 8.645, 7.903], [8.236, 3.052, 5.4], [9.702, 1.297, 7.121], [5.833, 1.021, 10.406], [5.784, 8.688, 0.078], [4.203, 2.886, 8.514], [5.819, 5.143, 8.89], [10.101, 6.236, 2.701], [8.308, 9.576, 9.88], [10.336, 2.635, 2.163], [4.68, 6.542, 3.332], [7.909, 6.126, 0.497], [9.954, 9.968, 1.671], [3.883, 0.453, 5.39], [7.162, 7.344, 8.647], [7.75, 3.654, 9.913], [10.313, 4.126, 4.316], [4.995, 0.542, 7.702], [9.921, 8.986, 4.405], [9.54, 5.473, 8.922], [6.651, 9.656, 2.304], [1.968, 9.618, 0.943], [4.684, 1.091, 2.555], [6.999, 2.095, 3.185], [1.78, 2.204, 6.281], [7.336, 9.737, 7.052], [3.27, 8.386, 9.789], [3.177, 1.056, 0.306], [7.419, 1.326, 8.689], [9.521, 6.635, 5.532], [8.342, 3.992, 2.069], [1.738, 6.74, 4.971], [3.94, 6.415, 7.759], [10.166, 1.961, 9.743], [2.338, 3.745, 3.884], [2.546, 3.585, 1.3], [6.603, 7.907, 5.35], [0.556, 7.299, 10.2], [3.95, 8.8, 2.429], [0.607, 9.881, 9.402], [2.625, 5.828, 10.203], [3.82, 8.109, 5.388]], "Ta": [[0.968, 5.305, 9.382], [6.568, 0.914, 1.71]], "Ti": [[3.585, 1.459, 6.922], [3.083, 0.117, 2.092], [2.617, 7.069, 6.697], [8.32, 5.825, 2.238], [5.65, 8.018, 1.793], [0.577, 8.22, 8.428], [1.566, 3.846, 5.513], [8.824, 2.771, 3.587], [9.019, 4.757, 5.861], [0.133, 7.348, 4.16], [0.097, 10.324, 3.306], [6.233, 2.766, 9.198], [2.464, 10.097, 9.605], [7.779, 5.548, 9.231], [3.222, 2.833, 10.176], [9.319, 3.082, 0.545], [6.254, 6.293, 4.414], [0.575, 2.197, 7.81], [9.551, 0.165, 0.006], [3.105, 7.495, 3.784]]}}, "run_times": ["melt and quench on the learned potential PET-MAD-S 1.6 (with VASP's single points, to correct its pressure), 6 runs (97 to 101 atoms): 7,523 to 15,535 s each on 4 vCPUs (AMD EPYC).", "r²SCAN+rVV10 relaxation in VASP, 6 runs (97 to 101 atoms): 558 to 2,505 s each on 16 vCPUs (AMD EPYC, Intel Xeon).", "r²SCAN response to a field in VASP, 4 runs (97 to 101 atoms): 1,045 to 2,806 s each on 16 vCPUs (AMD EPYC, Intel Xeon).", "r²SCAN+rVV10 force constants in VASP, 4 runs (97 to 101 atoms): 663 to 997 s each on 16 vCPUs (AMD EPYC, Intel Xeon).", "r²SCAN+rVV10 elastic constants in VASP, 5 runs (97 to 101 atoms): 1,102 to 2,395 s each on 16 vCPUs (AMD EPYC, Intel Xeon).", "HSE06 levels in VASP, 4 runs (97 to 101 atoms): 172 to 207 s each on 16 vCPUs (AMD EPYC, Intel Xeon).", "r²SCAN optical spectrum in VASP, 4 runs (97 to 101 atoms): 664 to 835 s each on 16 vCPUs (AMD EPYC).", "r²SCAN+rVV10 elastic constants in VASP, with no result: 1,091 s on 16 vCPUs (Intel Xeon)."]}